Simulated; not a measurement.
{"formula": "CaNiAl4", "space_group": "Pmma", "property": "relaxed structure and formation energy", "method": {"name": "r²SCAN", "program": "dft", "known_error": "On alloys and other crystals with few anions or none in our tests, it missed measured formation enthalpies by 0.05 eV per atom and volumes by 1.5% on average. Its competing phases and elements may have used any of our builds. Put on one zero, their energies agreed within 0.13 meV per atom in nine of ten, but about one magnetic run in fifty ended in another state."}, "notes": ["A learned potential took the relaxation's first steps, and DFT finished it. No distortion of lower symmetry was looked for, except any that an order of spins or orbitals brings, so the crystal may be unstable against one.", "The hull is built from a list of measured and predicted phases of these elements, in the same method. Most of those were relaxed by a learned potential and then loosely by DFT, which in a few left the potential's cell as it was.", "In our tests the cohesive energies of 22 transition metals missed by 0.4 eV per atom on average, and a compound carries its elements' errors in proportion.", "The states at the Fermi level are averaged over about 0.1 eV.", "A label such as Al1 counts that element's sites, in the structure's order.", "The formation energy is relative to fcc Ca, ferromagnetic fcc Ni and fcc Al.", "Our list of phases has no other structure of this formula, so none was compared."], "values": {"formation_energy_eV_per_atom": -0.449, "energy_above_hull_meV_per_atom": 4, "cohesive_energy_eV_per_atom": 3.97, "band_gap_eV": 0.0, "states_at_fermi_level_per_eV_per_atom": 0.22, "unenhanced_sommerfeld_coefficient_mJ_per_K2_per_mol_of_atoms": 0.51, "density_g_per_cm3": 3.28, "volume_Å3_per_atom": 17.42, "magnetic_order": "none", "dimensions_of_bonding": 3, "is_polar": false, "nearest_neighbours_Å": {"Ni–Al": 2.29, "Ca–Ni": 2.92}, "neighbours": {"Ca": "1 Ni at 2.92 Å and 12 Al at 3.08 to 3.31 Å", "Ni": "8 Al (2 at 2.29, 4 at 2.54 and 2 at 2.56 Å) and 1 Ca at 2.92 Å", "Al1": "2 Ni at 2.29 Å (180° apart), 8 Al (4 at 2.78 and 4 at 2.89 Å) and 2 Ca at 3.31 Å [cuboctahedron]", "Al2": "2 Ni at 2.56 Å, 8 Al (2 at 2.76, 4 at 2.78 and 2 at 2.96 Å) and 2 Ca at 3.08 Å [distorted cuboctahedron]", "Al3": "2 Ni at 2.54 Å, 6 Al at 2.76 to 3.01 Å and 4 Ca (2 at 3.21 and 2 at 3.24 Å)"}, "shortest_distances_of_other_pairs_Å": {"Ca–Ca": 3.97, "Ni–Ni": 3.97}, "lowest_mixture_of_other_formulas": [{"formula": "CaAl2", "space_group": "Fd-3m", "share_of_atoms": 0.417, "formation_energy_eV_per_atom": -0.363, "structure_is_from": "the Materials Project"}, {"formula": "CaNi2Al8", "space_group": "Pbam", "share_of_atoms": 0.306, "formation_energy_eV_per_atom": -0.405, "structure_is_from": "the Materials Project"}, {"formula": "Ni2Al3", "space_group": "P-3m1", "share_of_atoms": 0.278, "formation_energy_eV_per_atom": -0.64, "structure_is_from": "the Materials Project"}], "energy_above_that_mixture_meV_per_atom": 4}, "structure": {"cell": {"a": 7.652, "b": 3.969, "c": 6.885}, "sites": [["Ca", "2e", 0.25, 0, 0.3924], ["Ni", "2e", 0.25, 0, 0.8162], ["Al", "2a", 0, 0, 0], ["Al", "2f", 0.25, 0.5, 0.0507], ["Al", "4j", 0.0679, 0.5, 0.7051]], "relaxed_in": "r²SCAN", "before_relaxation": {"source": "a calculated one from the Alexandria database", "space_group": "Pmma", "cell": {"a": 7.698, "b": 3.986, "c": 6.929}, "sites": [["Ca", "2e", 0.25, 0, 0.3918], ["Ni", "2e", 0.25, 0, 0.8145], ["Al", "2a", 0, 0, 0], ["Al", "2f", 0.25, 0.5, 0.0519], ["Al", "4j", 0.0664, 0.5, 0.7031]]}}, "notes_on_the_results": {"notes": ["The relaxed crystal is itself among the listed phases, one from Alexandria.", "No lower state came from starting with parallel spins.", "Its electrons could fill whole bands, but these overlap the next by at least 1.47 eV."]}, "run_times": {"relaxation_and_ground_state": ["The learned potential PET-OMat, first guess at the structure, which DFT may not use (12 atoms): 8 s on 4 vCPUs (Intel Xeon).", "r²SCAN single point, 4 runs (12 atoms): from 10 s (168 k-points, light settings) to 17 s (168 k-points, spin-polarised, light settings) on 4 vCPUs (AMD EPYC), summing to 53 s.", "r²SCAN single point (12 atoms, 450 k-points): 7 s on 16 vCPUs (AMD EPYC).", "r²SCAN relaxation, 2 runs (12 atoms): 12 s (450 k-points, 4 steps) and 14 s (200 k-points, 6 steps) on 16 vCPUs (AMD EPYC).", "r²SCAN single point with band energies (12 atoms, 224 k-points, bands at 210 k-points): 9 s on 16 vCPUs (AMD EPYC).", "Together these used 15 vCPU-minutes."]}}